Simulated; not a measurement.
{"material": "amorphous Ge₄₄Si₂₂Se₃₄", "nominal_atomic_percent": {"Ge": 44.0, "Se": 34.0, "Si": 22.0}, "how_its_cells_were_made": "A learned potential (a NEP) cooled 6 melts of about 100 atoms (starting temperature 1200 K) at 0.7 K/ps, under 0.3 GPa, and another, PET-MAD, annealed them. VASP, in r²SCAN+rVV10 without spin, then relaxed each glass's atoms and volume at 0 K. The melts were cooled under a load, which was chosen to bring six trial glasses near their measured densities. So fast a quench leaves more disorder than a real glass has, and the composition may really crystallise or unmix.", "cells": 6, "density": {"method": "The volume that VASP's r²SCAN+rVV10 gave after the learned potential's quench.", "known_error": "It was about 4% under the measured density in 32 chalcogenide glasses and films.", "g_per_cm3": 4.39}, "thermal_conductivity": {"method": "Calculated by the harmonic theory of Allen and Feldman, in r²SCAN+rVV10 without spin, by our plane-wave PAW DFT code. That relaxed each cell's atoms again at its volume, to 0.003 eV/Å, and found its force constants by perturbation theory, at 300 eV and Γ. They were interpolated to 4×4×4 wavevectors, with the long-ranged forces of the Born charges. Those forces are left out in cells 2, 3 and 6, and the levels there are smeared by 0.05 eV. A mode's diffusivity sums its couplings to the others by the heat flux, and we gave that sum's delta function a Gaussian's standard deviation of 0.53 to 0.56 meV, which is four spacings of the lower half of the modes. The modes have Bose–Einstein statistics, and the structure is frozen at every temperature. Anharmonicity, the long free paths of sound waves, any electrons' heat and a film's interfaces are left out.", "known_error": "It usually reads low, and it failed its check on changes. For about 35 chalcogenide glasses and films at room temperature, it gave a median of about 0.75 of the measured value, and 0.6 to 1.15 for eight in ten. Most bulk selenides read about 0.7, as did Ge₂Sb₂Te₅, the best-measured film, while one laboratory's films and two Te-rich glasses mostly read high. It followed the changes among bulk Ge–Ga–Se glasses, but among like tellurides it did worse than assuming none. Other temperatures are unchecked, and many such glasses soften or crystallise below 600 K.", "numerical_tests": "In tests on about ten chalcogenide cells, another k-point moved the value at 300 K by up to 4%, and the recommended 500 eV by about 1% at most. Leaving out the Born charges' forces lowered it by 2 to 6%. VASP's force constants, with our own sum, gave 7% more in one cell. Twice the atoms moved GeSe₂'s by −1 ± 3%.", "at_300_k_w_per_m_k": 0.25, "its_standard_error_over_the_cells": 0.004, "by_cell_at_300_k_w_per_m_k": {"1": 0.237, "2": 0.258, "3": 0.247, "4": 0.261, "5": 0.255, "6": 0.245}, "thermal_diffusivity_at_300_k_mm2_per_s": 0.163, "by_temperature_w_per_m_k": {"100 K": 0.212, "150 K": 0.233, "200 K": 0.243, "250 K": 0.248, "300 K": 0.25, "400 K": 0.253, "500 K": 0.255, "600 K": 0.256}, "notes_on_the_results": {"cautions": ["Cell 3: Its response to a field was very uneven, or off by over 10% by the program's estimate, so it was run again without the field."]}}, "minimum_thermal_conductivity": {"method": "Cahill and Pohl's formula, for comparison, with the speeds of sound from Voigt's averages of VASP's r²SCAN+rVV10 elastic constants. For those a learned potential proposed how the ions follow a strain.", "known_error": "It reads high. For about 35 chalcogenides, the value at 300 K was a median 1.3 times the measured one, and 1.1 to 2.1 for eight in ten. Such cells' Young's moduli average about 14% under the measured ones, so the speeds are probably a little low.", "longitudinal_and_transverse_speeds_km_per_s": [3.83, 2.2], "at_300_k_w_per_m_k": 0.52, "at_high_temperature_w_per_m_k": 0.54}, "thermodynamics": {"method": "Our harmonic sums over the same r²SCAN+rVV10 modes of our DFT code, at constant volume.", "known_error": "They weren't checked against measurements. They leave out anharmonicity, expansion, the glass transition and the configurational entropy.", "heat_capacity_j_per_g_k": {"100 K": 0.226, "150 K": 0.285, "200 K": 0.318, "250 K": 0.338, "300 K": 0.35, "400 K": 0.364, "500 K": 0.371, "600 K": 0.375}, "vibrational_entropy_at_300_k_j_per_k_and_mole_of_atoms": 33.9, "zero_point_energy_mev_per_atom": 35.6}, "vibrations": {"method": "Our sums over the same harmonic r²SCAN+rVV10 modes and Allen–Feldman diffusivities of our DFT code, with the cells pooled. A participation ratio is 1 where all atoms share a mode's energy equally.", "known_error": "They weren't checked against measurements. In four cells of various glasses, VASP's wavenumbers agreed within about 5 cm⁻¹ (root mean square). So small a cell describes the lowest band poorly, and overstates a localised mode's participation ratio.", "columns": ["per cent of the modes", "their mean diffusivity in mm²/s", "per cent of the conductivity at 300 K", "their mean participation ratio at Γ", "per cent of the infrared intensity at Γ, by the Born charges of cells 1, 4 and 5"], "by_wavenumber_per_cm": {"0 to 50": [6.7, 0.497, 22.3, 0.29, 1.8], "50 to 100": [23.5, 0.269, 42.0, 0.43, 6.1], "100 to 150": [16.3, 0.169, 18.0, 0.41, 8.2], "150 to 200": [11.7, 0.125, 9.3, 0.3, 13.3], "200 to 250": [13.6, 0.064, 5.4, 0.22, 16.9], "250 to 300": [9.1, 0.03, 1.6, 0.14, 7.8], "300 to 350": [3.8, 0.014, 0.3, 0.06, 7.6], "350 to 400": [6.7, 0.017, 0.6, 0.06, 16.7], "400 to 450": [5.8, 0.016, 0.4, 0.05, 15.7], "450 to 500": [2.3, 0.006, 0.1, 0.04, 5.6], "500 to 550": [0.5, 0.0, 0.0, 0.03, 0.3]}}, "dielectric_response": {"method": "Perturbation theory in r²SCAN+rVV10 by our DFT code, on one shifted k-point, with the ions' part from the harmonic modes at Γ. One soft mode can dominate that part in a cell, so these are medians over cells 1, 4 and 5.", "known_error": "These weren't checked against measurements, and defect levels in a quenched cell's gap can inflate them. In 99 chalcogenide cells the electronic constant was a median 6% above that of a method in VASP, and the static one 9%. In cells 1, 4 and 5, the program warned that the k-points may be too few for this response.", "electronic_dielectric_constant": 13.8, "static_dielectric_constant": 19.7, "mean_born_charges_e": {"Ge": 0.86, "Se": -1.94, "Si": 1.16}}, "run_times": ["r²SCAN+rVV10 relaxation, perturbation theory with a field and Allen–Feldman sums in our DFT code, 4 runs (100 atoms): 711 to 869 s each on 16 vCPUs (AMD EPYC).", "r²SCAN+rVV10 relaxation, perturbation theory and Allen–Feldman sums in our DFT code, 3 runs (100 atoms): 706 to 812 s each on 16 vCPUs (AMD EPYC)."]}